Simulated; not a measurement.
{"material": "amorphous Si₀.₅Sr₀.₅O₁.₀₉N₀.₂₇ on GaN", "family": "amorphous insulators on GaN and silicon carbide", "design": {"channel": "GaN", "host": "Si", "guest": "Sr", "share": 0.5, "nitrogen": 0.2}, "what": "one cell of amorphous Si₀.₅Sr₀.₅O₁.₀₉N₀.₂₇", "formula": "Sr23N12O51Si23", "method": "Quenched from the melt with the learned potential PET-MAD, which also gave the vibrations, and relaxed with its cell in r²SCAN (our DFT code). The gap with vibrations is from one snapshot, so its difference from the gap at rest is noisy. A gap is at Γ. It passes over one filled level for every 20 anions, and up to as many empty ones that are spread over fewer than ten atoms. The optical permittivity is from r²SCAN in VASP.", "check_against_measurements": {"summary": "Barriers for holes were compared with 18 photoemission values from three groups, mostly of simple oxides on GaN. A change of insulator within one group's values was 0.63 eV off, against 1.03 eV for predicting no change, but among the metal oxides alone it was hardly better than predicting no change. Barriers for electrons failed the same check (1.6 eV off, no better than no change), and oxynitrides, the interface's own dipole and the other properties are unchecked.", "properties": {"barrier for holes": {"bar": "missed, with an error in a change of 0.63 eV, where 0.5 was allowed and predicting no change gives 1.03", "least_change_taken_as_resolved": "0.65 eV"}}, "failed": {"barrier for electrons": "an error in a change of 1.63 eV, against a bar of 0.50 and 1.60 for predicting no change"}}, "caveats": ["By our own rule, a cell is partly crystallised if its cations' strongest Bragg peak is over half a perfect crystal's. Glassy ones have 0.15 to 0.4 of it, and some lie between.", "The hybrid's gaps of these glasses can miss those of real films by about 2 eV either way. Silica's is 9.9 eV against a measured 8.9 (Afanas'ev and Stesmans, 2000), and MgO's barriers on GaN are 2.3 eV for holes and 0.1 for electrons, against a measured 1.2 and 2.8 (Supardan and colleagues, 2019)."], "caution": "Some of these results are doubtful; see the notes after them.", "quench_ps": 13.8, "partly_crystallised": false, "density_g_cm3": 3.55, "optical_permittivity_zz": 2.835, "gap_ev": {"r2scan": 3.229, "hse06": 4.132, "dielectric_dependent_pbe0": 5.71, "dielectric_dependent_pbe0_with_vibrations": 5.084}, "cations": {"Si": {"anions_around": 4.0, "median_bond_angstrom": 1.672}, "Sr": {"anions_around": 6.304, "median_bond_angstrom": 2.562}}, "largest_force_left_ev_angstrom": 0.048, "structure_from_learned_potential": {"lattice_angstrom": [[11.991, 0.0, 0.0], [0.0, 11.991, 0.0], [0.0, 0.0, 11.991]], "sites_fractional": [["Si", 0.1414, 0.5736, 0.1446], ["N", 0.5125, 0.3795, 0.4958], ["N", 0.4911, 0.1623, 0.6861], ["Si", 0.6033, 0.4815, 0.5395], ["O", 0.2091, 0.1292, 0.3224], ["N", 0.5824, 0.9645, 0.774], ["O", 0.8518, 0.1425, 0.2845], ["O", 0.5377, 0.7225, 0.1693], ["Sr", 0.9645, 0.4413, 0.7951], ["O", 0.5318, 0.514, 0.2345], ["Sr", 0.5811, 0.9145, 0.2348], ["O", 0.2814, 0.3342, 0.5489], ["O", 0.8421, 0.935, 0.9263], ["N", 0.0901, 0.9398, 0.3834], ["O", 0.282, 0.0834, 0.1201], ["Si", 0.8644, 0.4506, 0.4915], ["Sr", 0.7511, 0.733, 0.4968], ["O", 0.7388, 0.6024, 0.169], ["Si", 0.6459, 0.8444, 0.729], ["Si", 0.4368, 0.2334, 0.793], ["O", 0.331, 0.5099, 0.4264], ["Si", 0.6084, 0.6105, 0.1593], ["Si", 0.4783, 0.0228, 0.6918], ["Sr", 0.8294, 0.7266, 0.8758], ["Sr", 0.0249, 0.628, 0.613], ["O", 0.8243, 0.5855, 0.7203], ["O", 0.6444, 0.1138, 0.2397], ["O", 0.6301, 0.9651, 0.0019], ["Sr", 0.256, 0.3521, 0.9565], ["Sr", 0.3941, 0.1607, 0.4877], ["O", 0.9171, 0.7919, 0.3459], ["O", 0.0883, 0.9051, 0.8052], ["O", 0.8592, 0.3945, 0.3672], ["Si", 0.1637, 0.1511, 0.0844], ["Si", 0.0293, 0.6126, 0.9828], ["O", 0.5045, 0.9844, 0.5578], ["Sr", 0.9988, 0.8894, 0.1789], ["O", 0.5806, 0.8287, 0.4152], ["N", 0.7386, 0.4296, 0.5648], ["O", 0.0536, 0.0839, 0.121], ["Sr", 0.3759, 0.7225, 0.7282], ["Si", 0.5615, 0.9015, 0.9045], ["O", 0.5738, 0.5368, 0.0416], ["O", 0.8845, 0.5842, 0.4705], ["Si", 0.7339, 0.4866, 0.7016], ["Si", 0.1337, 0.7746, 0.8179], ["Sr", 0.0076, 0.2852, 0.2601], ["Sr", 0.0634, 0.2381, 0.6129], ["O", 0.6022, 0.5922, 0.4642], ["Si", 0.4783, 0.4828, 0.7611], ["N", 0.3717, 0.4804, 0.6606], ["O", 0.1338, 0.5174, 0.0086], ["Sr", 0.9117, 0.5998, 0.2681], ["Si", 0.5241, 0.4322, 0.1222], ["Si", 0.2694, 0.3822, 0.6807], ["O", 0.7618, 0.3919, 0.7964], ["Si", 0.7685, 0.0898, 0.1875], ["O", 0.8743, 0.9794, 0.457], ["O", 0.3603, 0.9619, 0.717], ["O", 0.1787, 0.7342, 0.6929], ["O", 0.7721, 0.8334, 0.6922], ["O", 0.6279, 0.7853, 0.8555], ["N", 0.7892, 0.9493, 0.1597], ["O", 0.9605, 0.4131, 0.5807], ["O", 0.3068, 0.2793, 0.7622], ["N", 0.0103, 0.1613, 0.4309], ["O", 0.2457, 0.7763, 0.895], ["N", 0.7809, 0.1353, 0.0484], ["O", 0.621, 0.3406, 0.1333], ["O", 0.9225, 0.1611, 0.7371], ["O", 0.3945, 0.9938, 0.2946], ["Sr", 0.7492, 0.4227, 0.0007], ["O", 0.2716, 0.5963, 0.1711], ["Sr", 0.9662, 0.1033, 0.926], ["Sr", 0.2788, 0.9885, 0.9], ["Sr", 0.5206, 0.1724, 0.0846], ["O", 0.09, 0.4846, 0.234], ["O", 0.4328, 0.5691, 0.8522], ["Sr", 0.4357, 0.6632, 0.356], ["Sr", 0.3801, 0.6812, 0.0156], ["O", 0.1487, 0.4148, 0.7235], ["O", 0.1957, 0.0866, 0.5318], ["O", 0.4422, 0.872, 0.9497], ["O", 0.4981, 0.3565, 0.8155], ["O", 0.7795, 0.1751, 0.4887], ["O", 0.421, 0.1687, 0.9087], ["O", 0.5681, 0.7887, 0.6318], ["Si", 0.3249, 0.0984, 0.2526], ["Si", 0.5053, 0.8515, 0.5218], ["O", 0.1636, 0.1606, 0.9485], ["N", 0.0474, 0.6784, 0.1101], ["Sr", 0.7277, 0.2203, 0.6759], ["N", 0.5943, 0.5183, 0.6863], ["Si", 0.9729, 0.8791, 0.432], ["O", 0.4069, 0.3841, 0.0874], ["Si", 0.3848, 0.4333, 0.5204], ["Si", 0.8779, 0.1144, 0.4216], ["Sr", 0.2118, 0.8898, 0.5679], ["Si", 0.7674, 0.991, 0.0242], ["N", 0.0343, 0.6791, 0.8578], ["O", 0.3985, 0.2116, 0.2684], ["O", 0.3854, 0.7926, 0.5182], ["O", 0.1714, 0.2771, 0.1325], ["Si", 0.1218, 0.0738, 0.4157], ["Sr", 0.6734, 0.2942, 0.3495], ["O", 0.9921, 0.8216, 0.5541], ["Sr", 0.2896, 0.3946, 0.2594], ["Sr", 0.9254, 0.9609, 0.6895], ["O", 0.9119, 0.5391, 0.9721]]}, "structure_after_r2scan": {"lattice_angstrom": [[12.021, -0.083, 0.024], [-0.083, 11.761, -0.198], [0.024, -0.198, 12.066]], "sites_fractional": [["Si", 0.141, 0.5771, 0.1507], ["N", 0.5029, 0.3758, 0.5002], ["N", 0.4947, 0.1668, 0.6858], ["Si", 0.5968, 0.4806, 0.5424], ["O", 0.2211, 0.1221, 0.3244], ["N", 0.5879, 0.9663, 0.7621], ["O", 0.8625, 0.1324, 0.278], ["O", 0.5212, 0.7238, 0.1631], ["Sr", 0.9586, 0.4264, 0.7941], ["O", 0.5305, 0.5178, 0.239], ["Sr", 0.5922, 0.909, 0.2318], ["O", 0.2751, 0.3357, 0.5555], ["O", 0.8335, 0.9395, 0.9027], ["N", 0.0948, 0.9351, 0.3819], ["O", 0.2888, 0.0864, 0.1164], ["Si", 0.8591, 0.4481, 0.4906], ["Sr", 0.7388, 0.7299, 0.4612], ["O", 0.721, 0.6558, 0.2374], ["Si", 0.6437, 0.8382, 0.7152], ["Si", 0.4394, 0.2373, 0.7946], ["O", 0.3252, 0.5115, 0.4343], ["Si", 0.6081, 0.6236, 0.1784], ["Si", 0.4801, 0.0248, 0.688], ["Sr", 0.8186, 0.7143, 0.8834], ["Sr", 0.0073, 0.6324, 0.6223], ["O", 0.8252, 0.5745, 0.7296], ["O", 0.6543, 0.1122, 0.2314], ["O", 0.6298, 0.9762, 0.9898], ["Sr", 0.2644, 0.3595, 0.9588], ["Sr", 0.3922, 0.1666, 0.4908], ["O", 0.9195, 0.7875, 0.346], ["O", 0.0787, 0.9105, 0.8171], ["O", 0.856, 0.3909, 0.3645], ["Si", 0.1717, 0.1548, 0.0846], ["Si", 0.0265, 0.6073, 0.9902], ["O", 0.5003, 0.986, 0.553], ["Sr", 0.0002, 0.8882, 0.1818], ["O", 0.5644, 0.8256, 0.4082], ["N", 0.7324, 0.4262, 0.5617], ["O", 0.0618, 0.085, 0.1189], ["Sr", 0.3674, 0.7262, 0.7332], ["Si", 0.5651, 0.9059, 0.891], ["O", 0.6161, 0.5384, 0.0611], ["O", 0.8789, 0.584, 0.4727], ["Si", 0.7297, 0.4792, 0.7017], ["Si", 0.1243, 0.7777, 0.829], ["Sr", 0.0128, 0.2864, 0.2591], ["Sr", 0.0641, 0.2398, 0.6085], ["O", 0.59, 0.5895, 0.4677], ["Si", 0.4783, 0.49, 0.7669], ["N", 0.3691, 0.4854, 0.6691], ["O", 0.139, 0.5207, 0.0136], ["Sr", 0.9107, 0.5933, 0.2705], ["Si", 0.5411, 0.4359, 0.1246], ["Si", 0.2682, 0.3831, 0.6883], ["O", 0.7534, 0.3787, 0.79], ["Si", 0.7773, 0.0888, 0.1778], ["O", 0.879, 0.9783, 0.4542], ["O", 0.3624, 0.9629, 0.7165], ["O", 0.1682, 0.7358, 0.7036], ["O", 0.7658, 0.822, 0.6693], ["O", 0.6293, 0.7857, 0.8428], ["N", 0.7945, 0.9478, 0.1375], ["O", 0.9543, 0.4109, 0.5784], ["O", 0.309, 0.279, 0.765], ["N", 0.0172, 0.1617, 0.4245], ["O", 0.2369, 0.7845, 0.9038], ["N", 0.7918, 0.1431, 0.0424], ["O", 0.6274, 0.335, 0.14], ["O", 0.9255, 0.1659, 0.7392], ["O", 0.4053, 0.9871, 0.2715], ["Sr", 0.7603, 0.367, 0.9932], ["O", 0.2701, 0.6065, 0.1806], ["Sr", 0.984, 0.0909, 0.9191], ["Sr", 0.285, 0.9939, 0.8998], ["Sr", 0.5164, 0.166, 0.0874], ["O", 0.0929, 0.4851, 0.2375], ["O", 0.4362, 0.5802, 0.86], ["Sr", 0.4136, 0.6687, 0.3494], ["Sr", 0.3722, 0.6929, 0.0203], ["O", 0.1473, 0.411, 0.7336], ["O", 0.1968, 0.0886, 0.5321], ["O", 0.4454, 0.8731, 0.9337], ["O", 0.4948, 0.3647, 0.8238], ["O", 0.7839, 0.174, 0.4801], ["O", 0.427, 0.1695, 0.9073], ["O", 0.5542, 0.7855, 0.6251], ["Si", 0.3328, 0.0953, 0.2487], ["Si", 0.4942, 0.8491, 0.5185], ["O", 0.1721, 0.166, 0.9504], ["N", 0.043, 0.6767, 0.1179], ["Sr", 0.727, 0.2089, 0.6677], ["N", 0.5932, 0.5185, 0.6893], ["Si", 0.9772, 0.8769, 0.4325], ["O", 0.4227, 0.3934, 0.0819], ["Si", 0.3788, 0.4367, 0.527], ["Si", 0.8844, 0.1128, 0.4149], ["Sr", 0.2039, 0.8904, 0.5758], ["Si", 0.7688, 0.9967, 0.0079], ["N", 0.0256, 0.6802, 0.8706], ["O", 0.4066, 0.2118, 0.2693], ["O", 0.3717, 0.7936, 0.5158], ["O", 0.1818, 0.2824, 0.1374], ["Si", 0.1278, 0.0719, 0.4139], ["Sr", 0.6688, 0.29, 0.3512], ["O", 0.9972, 0.8262, 0.555], ["Sr", 0.3029, 0.4004, 0.2577], ["Sr", 0.9148, 0.9562, 0.6933], ["O", 0.914, 0.521, 0.9805]]}, "notes_on_the_results": {"known_limit": "Against 12 measured cases on GaN and SiC, ten of this method's conduction edges were within about 0.8 eV, as often high as low. MgO's was about 3 eV too low, and that of an oxide of Al and Ti 1.5 eV too high. So a change in the barrier for electrons between insulators was no better than predicting none. "}, "run_times": ["r²SCAN and HSE06 on the channel's crystal in our DFT code (4 atoms): 11 s on 16 vCPUs (Intel Xeon).", "melt, quench and vibrations of the glass with PET-MAD, 6 runs (109 atoms): 3,058 to 3,167 s each on 4 vCPUs (AMD EPYC).", "r²SCAN relaxation of the glass in our DFT code, 6 runs (109 atoms): 121 to 418 s each on 16 vCPUs (AMD EPYC, Intel Xeon).", "levels of the glass in our DFT code, once with HSE06 and twice with dielectric-dependent PBE0, 6 runs (109 atoms): 290 to 366 s each on 16 vCPUs (Intel Xeon).", "melt and quench of the insulator on the channel with PET-MAD, 10 runs (294 atoms): 834 to 1,782 s each on 16 vCPUs (AMD EPYC, Intel Xeon).", "r²SCAN relaxation of the stack in our DFT code, 10 runs (384 atoms): 383 to 1,456 s each on 16 vCPUs (Intel Xeon)."]}